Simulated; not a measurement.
{"formula": "Ca2Sn3O8", "space_group": "C2/m", "property": "Raman spectrum", "method": {"name": "harmonic modes at Γ, from force constants, Born charges and Raman tensors by perturbation theory in r²SCAN, with Placzek's formula for a powder's areas at 532 nm and 300 K, off resonance", "program": "The DFT code, with our own scripts for the modes, their symmetries and their areas", "known_error": "In our tests on 40 insulators, half of 110 measured Raman lines were met within 1.4%, and nine in ten within 7%; the line of largest area was the one that is measured strongest in 8 of 10 crystals (whose spectra we took from memory), and no efficiency was set against a measured one."}, "notes": ["Strongest means of largest area. Widths aren't calculated, and a narrow line may stand taller.", "Only a few kinds of bond are examined in naming a mode's motion, so it may also stretch others.", "The values leave out spin–orbit coupling.", "The remaining notes are on the crystal's structure and ground state.", "The gap in r²SCAN is typically 20 to 30% too narrow, by our tests."], "caution": "Some of these results are doubtful; see the notes after them.", "values": {"lines_allowed_by_symmetry": 18, "strongest_line_cm-1": 629, "strongest_line_percent_of_area": 37, "strongest_line_efficiency_1e-9_per_cm_per_sr": 89, "total_efficiency_1e-9_per_cm_per_sr": 240, "lines": [{"frequency_cm-1": 121, "symmetry": "Bg", "area_percent_of_strongest": "<1", "kinetic_energy_and_motion": "Sn 81%"}, {"frequency_cm-1": 172, "symmetry": "Bg", "area_percent_of_strongest": "<1", "kinetic_energy_and_motion": "Sn 83%"}, {"frequency_cm-1": 193, "symmetry": "Ag", "area_percent_of_strongest": 8, "kinetic_energy_and_motion": "Ca 61%, O 33%"}, {"frequency_cm-1": 207, "symmetry": "Ag", "area_percent_of_strongest": 8, "kinetic_energy_and_motion": "Ca 82%"}, {"frequency_cm-1": 235, "symmetry": "Bg", "area_percent_of_strongest": 6, "kinetic_energy_and_motion": "O 60%, Ca 36%"}, {"frequency_cm-1": 238, "symmetry": "Ag", "area_percent_of_strongest": 15, "kinetic_energy_and_motion": "O 62%, Ca 37%"}, {"frequency_cm-1": 284, "symmetry": "Bg", "area_percent_of_strongest": 8, "kinetic_energy_and_motion": "Ca 45%, O 40%, Sn 15%"}, {"frequency_cm-1": 300, "symmetry": "Ag", "area_percent_of_strongest": 6, "kinetic_energy_and_motion": "Sn 72%, Ca 18%"}, {"frequency_cm-1": 351, "symmetry": "Bg", "area_percent_of_strongest": 1, "kinetic_energy_and_motion": "O 97%; stretches Sn–O"}, {"frequency_cm-1": 369, "symmetry": "Ag", "area_percent_of_strongest": 5, "kinetic_energy_and_motion": "O 99%"}, {"frequency_cm-1": 444, "symmetry": "Ag", "area_percent_of_strongest": 3, "kinetic_energy_and_motion": "O 99%; stretches Sn–O"}, {"frequency_cm-1": 451, "symmetry": "Bg", "area_percent_of_strongest": 7, "kinetic_energy_and_motion": "O 97%; stretches Sn–O"}, {"frequency_cm-1": 473, "symmetry": "Ag", "area_percent_of_strongest": 11, "kinetic_energy_and_motion": "O 95%; stretches Sn–O"}, {"frequency_cm-1": 500, "symmetry": "Bg", "area_percent_of_strongest": 3, "kinetic_energy_and_motion": "O 93%; stretches Sn–O"}, {"frequency_cm-1": 554, "symmetry": "Ag", "area_percent_of_strongest": 17, "kinetic_energy_and_motion": "O 98%; stretches Sn–O"}, {"frequency_cm-1": 556, "symmetry": "Bg", "area_percent_of_strongest": 6, "kinetic_energy_and_motion": "O 95%; stretches Sn–O"}, {"frequency_cm-1": 616, "symmetry": "Ag", "area_percent_of_strongest": 67, "kinetic_energy_and_motion": "O 100%; stretches Sn–O"}, {"frequency_cm-1": 629, "symmetry": "Ag", "area_percent_of_strongest": 100, "kinetic_energy_and_motion": "O 98%; stretches Sn–O"}], "optical_modes_by_where_symmetry_allows_them": {"Raman": "10Ag + 8Bg", "infrared": "7Au + 11Bu"}, "mean_electronic_permittivity": 3.44}, "structure": {"cell": {"a": 11.362, "b": 6.349, "c": 5.335, "beta": 110.6}, "sites": [["Ca", "4i", 0.2803, 0, 0.8453], ["Sn", "2a", 0, 0, 0], ["Sn", "4h", 0, 0.2619, 0.5], ["O", "4i", 0.1013, 0, 0.4136], ["O", "4i", 0.392, 0, 0.5585], ["O", "8j", 0.1089, 0.2206, 0.8972]], "relaxed_in": "r²SCAN", "starting_structure": "a calculated one from the Materials Project"}, "ground_state": {"method": "r²SCAN", "program": "dft", "energy_above_hull_meV_per_atom": 17, "magnetic_order": "none"}, "notes_on_the_results": {"notes": ["The line at 616 cm⁻¹ is 67% as strong as the strongest, so the calculation's error could make them change places.", "In the vibration at 629 cm⁻¹, with the largest move of an atom taken as 0.1 Å, the first-order changes of length include 0.00 to +0.07 Å for Sn–O (2.04 to 2.16 Å long, and changing most at 2.04) and −0.10 to 0.00 Å for Ca–O (2.31 to 2.49 Å long, and changing most at 2.31).", "For the three strongest lines, the sites with at least 15% of the kinetic energy are: O2 (83%) in the Ag line at 629 cm⁻¹; O3 (78%) and O1 (20%) in the Ag line at 616 cm⁻¹; O3 (55%) and O1 (32%) in the Ag line at 554 cm⁻¹. An element's sites are numbered in the structure's order.", "A separate calculation of its harmonic spectrum, by frozen waves, found no imaginary mode at its own wavevectors."]}, "run_times": {"this_property": ["r²SCAN DFPT Γ-point phonons, permittivity and Born charges with their ground state (13 atoms, 60 k-points, further k-points of its own for the field's response): 19 s on 16 vCPUs (AMD EPYC).", "r²SCAN DFPT Raman tensors and χ⁽²⁾ with their ground state (13 atoms, 3×3×3 k-mesh, 80-point k-mesh for the density and further k-points of its own for the field's response): 51 s on 16 vCPUs (AMD EPYC).", "Together these used 19 vCPU-minutes."]}}